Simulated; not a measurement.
{"formula": "Ba2YInTe5", "space_group": "Cmc2_1", "property": "each d shell's own U and V, and the gap and moments with them", "method": {"name": "linear response for U and V, starting from the crystal as relaxed in r²SCAN+rVV10", "program": "dft", "settings": {"element": "Y"}, "run_in": "PBEsol+U+V", "as_run": ["The DFT code calculated U and V by linear response in PBEsol, without spin and with no atom moved, and repeated that until they were self-consistent."], "by_quantity": ["band gap: PBEsol with its own U and V"], "in_general": "U, the repulsion within a d shell, and V, that with the ligands' p shells, come from their occupations' response to shifted levels, self-consistently in PBEsol, on the ground state's structure and magnetic order. A U belongs to its functional and orbitals, here the 2+ ions'. Gaps missed measured ones by 0.7 eV on average. A 3d oxide's valence top can be falsely O p, as in LiCoO₂. The DFT code calculates the states, their responses and each U and V. Our own scripts take means, gaps and orbitals' shares from its outputs, and the middle of any V that it gives only as a range.", "caveats": ["U and V are calculated, but the orbitals on which they act were chosen here partly for giving gaps nearer to some measured ones, perhaps including this crystal's."]}, "notes": ["The DFT code calculated U and V by linear response in PBEsol, without spin and with no atom moved, and repeated that until they were self-consistent."], "structure": {"cell": {"a": 4.545, "b": 20.228, "c": 14.189}, "sites": [["Ba", "4a", 0, 0.1191, 0], ["Ba", "4a", 0, 0.1304, 0.3663], ["Y", "4a", 0, 0.2088, 0.6642], ["In", "4a", 0, 0.444, 0.249], ["Te", "4a", 0, 0.049, 0.6316], ["Te", "4a", 0, 0.2922, 0.0207], ["Te", "4a", 0, 0.3097, 0.3174], ["Te", "4a", 0, 0.3563, 0.681], ["Te", "4a", 0, 0.4956, 0.921]], "relaxed_in": "r²SCAN+rVV10", "starting_structure": "a measured one from the Crystallography Open Database"}, "values": {"mean_U_by_linear_response_in_eV": 2.56, "mean_V_to_the_ligands_by_linear_response_in_eV": 0.28, "band_gap_by_PBEsol+U+V_in_eV": 0.68, "largest_moment_of_an_atom_by_PBEsol+U+V_in_μB": 0, "d_share_of_the_valence-band_top_by_PBEsol+U+V_in_%": 2}, "notes_on_the_results": {"notes": ["U: Y 2.56 eV. V: Y–Te 0.38 eV at 2.99 Å and 0.17 eV at 3.27 Å, with 0.23 to 0.34 eV at lengths between.", "Raising the d levels of one Y atom drives electrons out of its shell at 0.348 per eV with the potential held, and at 0.187 once the other electrons have responded. U is roughly the difference of those two rates' reciprocals.", "Occupations of the natural d orbitals, out of 1: Y, 1.30 electrons, 0.22 × 2, 0.07 × 3 of each spin.", "Band gap: U and V give 0.68 eV, the same U alone gives 0.67 eV, and plain PBEsol gives 0.66 eV.", "Within 0.3 eV of the k-mesh's band edges, the valence band is 93% Te p, and the conduction band 39% Te p and 60% other orbitals. Here d is counted on the 2+ ions' orbitals, and the other orbitals are all the rest, such as s bands and the other cations' empty shells."]}, "run_times": {"this_calculation": ["PBEsol+U+V self-consistent Hubbard parameters by DFPT with ground states and bands (18 atoms, 3 k-points, 3-point q-mesh): 2.6 min on 32 vCPUs (AMD EPYC)."]}}